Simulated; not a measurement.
{"formula": "Ca3Ag3Zn2", "space_group": "Cmcm", "property": "electric field gradients and quadrupole couplings", "method": {"name": "r²SCAN", "program": "dft", "known_error": "In our tests on 74 crystals, 83 quadrupole couplings of various elements lay typically 10% from the measured ones, and within 25% four times in five, though small ones can be far off."}, "notes": ["The gradients are for atoms at rest. Vzz is the tensor's principal value of largest size. A coupling is the size of eQVzz/h, for the isotope's tabulated quadrupole moment Q (Stone, IAEA, INDC(NDS)-0833, 2021). A site's number counts its element's sites in the structure's order."], "caution": "Some of these results are doubtful; see the notes after them.", "values": {"sites": {"Ca1": {"Vzz_1e21_V_per_m2": -1.15, "asymmetry": 0.02, "isotope": "43Ca", "quadrupole_coupling_size_MHz": 1.13, "highest_NQR_line_MHz": 0.243}, "Ca2": {"Vzz_1e21_V_per_m2": 0.87, "asymmetry": 0.63, "isotope": "43Ca", "quadrupole_coupling_size_MHz": 0.861, "highest_NQR_line_MHz": 0.177}, "Ag1": {"Vzz_1e21_V_per_m2": -7.94, "asymmetry": 0.16}, "Ag2": {"Vzz_1e21_V_per_m2": 3.4, "asymmetry": 0.4}, "Zn": {"Vzz_1e21_V_per_m2": 2.31, "asymmetry": 0.26, "Vzz_axis": "at 84° to its shortest bond (to Ag)", "isotope": "67Zn", "quadrupole_coupling_size_MHz": 6.81, "highest_NQR_line_MHz": 2.02}}}, "structure": {"cell": {"a": 4.483, "b": 10.876, "c": 15.262}, "sites": [["Ca", "4c", 0, 0.1265, 0.25], ["Ca", "8f", 0, 0.4135, 0.106], ["Ag", "4c", 0, 0.8316, 0.25], ["Ag", "8f", 0, 0.1194, 0.0389], ["Zn", "8f", 0, 0.2902, 0.5989]], "relaxed_in": "r²SCAN", "starting_structure": "a calculated one from the Alexandria database"}, "ground_state": {"method": "r²SCAN", "program": "dft", "energy_above_hull_meV_per_atom": 3, "magnetic_order": "none"}, "notes_on_the_results": {"notes": ["At Zn, a coarser mesh of k-points changes the gradient by 8%.", "At Ca1, Ca2, Ag1 and Ag2, a coarser mesh of k-points may change the gradient by up to a quarter, or by 0.04 × 10²¹ V/m² where it is small."]}, "run_times": {"this_property": ["r²SCAN single point with electric field gradients, 2 runs (16 atoms): 13 s (288 k-points) and 20 s (480 k-points) on 16 vCPUs (AMD EPYC)."]}}